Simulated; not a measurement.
{"series": "Ions by the loss of X from RhClX2, in the gas", "what_changes": "the ligand X", "about": "These values are gathered from the members' own records, and the series may have further members that aren't given here. A pair of members is compared in the methods that have both. The methods disagree on it if two put it in opposite orders, each by more than any stated margin, and it's otherwise too close to tell if one is within that margin. Signs are counted likewise. A percentage is null where the mean size is within the margin. Agreement between methods doesn't show that they're right.", "quantities": [{"quantity": "the threshold at 0 K of dissociative attachment, with the electron on what is lost, in eV", "methods_and_checks": ["A threshold is the least energy that an electron has to bring for the parts at rest, with no barrier or resonance calculated, and a negative one means that the step gives out energy. Single points in PySCF, in a triple-zeta basis with diffuse functions (quadruple zeta for CCSD(T)), on ωB97X-D3(BJ) structures, with a shared spin–orbit shift and, unless the value is vertical, zero-point energy. A member may never have been made. Each ion has the lowest form that any start reached. Other isomers weren't searched for, and may lie lower. Thresholds of attachment aren't checked against measurements."], "members": [{"member": "e⁻ + RhH2Cl → RhHCl + H⁻ (X = H)", "note": "One start of RhH2Cl rearranged or fell apart, and ended 0.2 eV lower in the search's def2-SVP. The values are for the intact form.", "ωB97M-V": 1.88, "PBE0-D3(BJ)": 2.02, "r²SCAN-D4": 2.15, "B2GP-PLYP-D3(BJ)": 2.21, "CCSD(T)": 2.09}, {"member": "e⁻ + RhF2Cl → RhFCl + F⁻ (X = F)", "ωB97M-V": -0.59, "PBE0-D3(BJ)": -0.35, "r²SCAN-D4": 0.13, "B2GP-PLYP-D3(BJ)": -0.47, "CCSD(T)": -0.45}, {"member": "e⁻ + RhClBr2 → RhClBr + Br⁻ (X = Br)", "note": "The methods disagree on the spin of RhClBr2: the triplet is lower in PBE0-D3(BJ) and r²SCAN-D4, by up to 0.22 eV. The relaxed RhClBr2 is taken as the singlet in every method. The methods disagree on the spin of RhClBr2: the quintet is lower in r²SCAN-D4, by up to 0.05 eV. The relaxed RhClBr2 is taken as the singlet in every method.", "ωB97M-V": -1.73, "PBE0-D3(BJ)": -1.6, "r²SCAN-D4": -1.37, "B2GP-PLYP-D3(BJ)": -1.21, "CCSD(T)": -1.5}], "agreement": {"margin": 0.05, "all methods": {"on_each_member's_sign": {"agree": 2, "disagree": 1}, "on_each_pair's_order": {"agree": 3, "disagree": 0}}, "PBE0-D3(BJ) against ωB97M-V": {"on_each_member's_sign": {"agree": 3, "disagree": 0}, "on_each_pair's_order": {"agree": 3, "disagree": 0}, "mean_difference": 0.17, "mean_absolute_difference_as_percent_of_the_mean_size": 12.1, "mean_absolute_difference_in_changes_between_members_as_percent_of_their_mean_size": 3.0}, "r²SCAN-D4 against ωB97M-V": {"on_each_member's_sign": {"agree": 2, "disagree": 1}, "on_each_pair's_order": {"agree": 3, "disagree": 0}, "mean_difference": 0.45, "mean_absolute_difference_as_percent_of_the_mean_size": 32.1, "mean_absolute_difference_in_changes_between_members_as_percent_of_their_mean_size": 12.5}, "B2GP-PLYP-D3(BJ) against ωB97M-V": {"on_each_member's_sign": {"agree": 3, "disagree": 0}, "on_each_pair's_order": {"agree": 3, "disagree": 0}, "mean_difference": 0.323, "mean_absolute_difference_as_percent_of_the_mean_size": 23.1, "mean_absolute_difference_in_changes_between_members_as_percent_of_their_mean_size": 11.1}, "CCSD(T) against ωB97M-V": {"on_each_member's_sign": {"agree": 3, "disagree": 0}, "on_each_pair's_order": {"agree": 3, "disagree": 0}, "mean_difference": 0.193, "mean_absolute_difference_as_percent_of_the_mean_size": 13.8, "mean_absolute_difference_in_changes_between_members_as_percent_of_their_mean_size": 2.5}}}, {"quantity": "the threshold at 0 K of dissociative ionisation, in eV", "methods_and_checks": ["A threshold is the least energy that an electron has to bring for the parts at rest, with no barrier or resonance calculated, and a negative one means that the step gives out energy. Single points in PySCF, in a triple-zeta basis with diffuse functions (quadruple zeta for CCSD(T)), on ωB97X-D3(BJ) structures, with a shared spin–orbit shift and, unless the value is vertical, zero-point energy. A member may never have been made. Each ion has the lowest form that any start reached. Other isomers weren't searched for, and may lie lower. The check that follows covers only the members that are marked as within it. On 16 measured thresholds of dissociative ionisation (of halomethanes, three hydrides and three carbonyls), ωB97M-V is off by a mean of 0.25 eV (2.1%), which passes the limit of 3% that was set beforehand, as do its trends."], "members": [{"member": "e⁻ + RhH2Cl → RhHCl⁺ (rearranged) + H + 2 e⁻ (X = H)", "note": "RhHCl⁺ has 1 stretched or broken Rh–H bond (3.03 Å) and 1 new Cl–H contact at a bonding distance (1.29 Å). So this value isn't comparable with an intact ion's. ωB97M-V is 0.38 eV from CCSD(T) for this value, so the main value is unsure. One start of RhH2Cl rearranged or fell apart, and ended 0.2 eV lower in the search's def2-SVP. The values are for the intact form.", "ωB97M-V": 10.51, "PBE0-D3(BJ)": 10.62, "r²SCAN-D4": 11.16, "B2GP-PLYP-D3(BJ)": 10.68, "CCSD(T)": 10.89}, {"member": "e⁻ + RhF2Cl → RhFCl⁺ + F + 2 e⁻ (X = F)", "note": "The methods disagree on the spin of RhFCl⁺: the quintet is lower in r²SCAN-D4, by up to 0.16 eV. The relaxed RhFCl⁺ is taken as the triplet in every method.", "ωB97M-V": 13.33, "PBE0-D3(BJ)": 13.31, "r²SCAN-D4": 13.64, "B2GP-PLYP-D3(BJ)": 13.32, "CCSD(T)": 13.45}, {"member": "e⁻ + RhClBr2 → RhClBr⁺ + Br + 2 e⁻ (X = Br)", "note": "The methods disagree on the spin of RhClBr2: the triplet is lower in PBE0-D3(BJ) and r²SCAN-D4, by up to 0.22 eV. The relaxed RhClBr2 is taken as the singlet in every method. The methods disagree on the spin of RhClBr2: the quintet is lower in r²SCAN-D4, by up to 0.05 eV. The relaxed RhClBr2 is taken as the singlet in every method. Its own record has more doubts.", "ωB97M-V": 11.46, "PBE0-D3(BJ)": 11.47, "r²SCAN-D4": 11.57, "B2GP-PLYP-D3(BJ)": 11.78, "CCSD(T)": 11.55}], "agreement": {"margin": 0.05, "all methods": {"on_each_member's_sign": {"agree": 3, "disagree": 0}, "on_each_pair's_order": {"agree": 3, "disagree": 0}}, "PBE0-D3(BJ) against ωB97M-V": {"on_each_member's_sign": {"agree": 3, "disagree": 0}, "on_each_pair's_order": {"agree": 3, "disagree": 0}, "mean_difference": 0.0333, "mean_absolute_difference_as_percent_of_the_mean_size": 0.4, "mean_absolute_difference_in_changes_between_members_as_percent_of_their_mean_size": 4.6}, "r²SCAN-D4 against ωB97M-V": {"on_each_member's_sign": {"agree": 3, "disagree": 0}, "on_each_pair's_order": {"agree": 3, "disagree": 0}, "mean_difference": 0.357, "mean_absolute_difference_as_percent_of_the_mean_size": 3.0, "mean_absolute_difference_in_changes_between_members_as_percent_of_their_mean_size": 19.1}, "B2GP-PLYP-D3(BJ) against ωB97M-V": {"on_each_member's_sign": {"agree": 3, "disagree": 0}, "on_each_pair's_order": {"agree": 3, "disagree": 0}, "mean_difference": 0.16, "mean_absolute_difference_as_percent_of_the_mean_size": 1.4, "mean_absolute_difference_in_changes_between_members_as_percent_of_their_mean_size": 11.7}, "CCSD(T) against ωB97M-V": {"on_each_member's_sign": {"agree": 3, "disagree": 0}, "on_each_pair's_order": {"agree": 3, "disagree": 0}, "mean_difference": 0.197, "mean_absolute_difference_as_percent_of_the_mean_size": 1.7, "mean_absolute_difference_in_changes_between_members_as_percent_of_their_mean_size": 10.3}}}, {"quantity": "the threshold at 0 K of dissociative attachment, with the electron on what remains, in eV", "methods_and_checks": ["A threshold is the least energy that an electron has to bring for the parts at rest, with no barrier or resonance calculated, and a negative one means that the step gives out energy. Single points in PySCF, in a triple-zeta basis with diffuse functions (quadruple zeta for CCSD(T)), on ωB97X-D3(BJ) structures, with a shared spin–orbit shift and, unless the value is vertical, zero-point energy. A member may never have been made. Each ion has the lowest form that any start reached. Other isomers weren't searched for, and may lie lower. Thresholds of attachment aren't checked against measurements."], "members": [{"member": "e⁻ + RhH2Cl → RhHCl⁻ + H (X = H)", "note": "One start of RhH2Cl rearranged or fell apart, and ended 0.2 eV lower in the search's def2-SVP. The values are for the intact form.", "ωB97M-V": 0.43, "PBE0-D3(BJ)": 0.43, "r²SCAN-D4": 0.68, "B2GP-PLYP-D3(BJ)": 0.53, "CCSD(T)": 0.61}, {"member": "e⁻ + RhF2Cl → RhFCl⁻ + F (X = F)", "ωB97M-V": -0.2, "PBE0-D3(BJ)": 0.07, "r²SCAN-D4": 0.51, "B2GP-PLYP-D3(BJ)": -0.13, "CCSD(T)": -0.11}, {"member": "e⁻ + RhClBr2 → RhClBr⁻ + Br (X = Br)", "note": "The methods disagree on the spin of RhClBr2: the triplet is lower in PBE0-D3(BJ) and r²SCAN-D4, by up to 0.22 eV. The relaxed RhClBr2 is taken as the singlet in every method. The methods disagree on the spin of RhClBr2: the quintet is lower in r²SCAN-D4, by up to 0.05 eV. The relaxed RhClBr2 is taken as the singlet in every method.", "ωB97M-V": -1.97, "PBE0-D3(BJ)": -1.58, "r²SCAN-D4": -1.27, "B2GP-PLYP-D3(BJ)": -1.5, "CCSD(T)": -1.71}], "agreement": {"margin": 0.05, "all methods": {"on_each_member's_sign": {"agree": 2, "disagree": 1}, "on_each_pair's_order": {"agree": 3, "disagree": 0}}, "PBE0-D3(BJ) against ωB97M-V": {"on_each_member's_sign": {"agree": 2, "disagree": 1}, "on_each_pair's_order": {"agree": 3, "disagree": 0}, "mean_difference": 0.22, "mean_absolute_difference_as_percent_of_the_mean_size": 25.4, "mean_absolute_difference_in_changes_between_members_as_percent_of_their_mean_size": 16.2}, "r²SCAN-D4 against ωB97M-V": {"on_each_member's_sign": {"agree": 2, "disagree": 1}, "on_each_pair's_order": {"agree": 3, "disagree": 0}, "mean_difference": 0.553, "mean_absolute_difference_as_percent_of_the_mean_size": 63.8, "mean_absolute_difference_in_changes_between_members_as_percent_of_their_mean_size": 19.2}, "B2GP-PLYP-D3(BJ) against ωB97M-V": {"on_each_member's_sign": {"agree": 3, "disagree": 0}, "on_each_pair's_order": {"agree": 3, "disagree": 0}, "mean_difference": 0.213, "mean_absolute_difference_as_percent_of_the_mean_size": 24.6, "mean_absolute_difference_in_changes_between_members_as_percent_of_their_mean_size": 16.7}, "CCSD(T) against ωB97M-V": {"on_each_member's_sign": {"agree": 3, "disagree": 0}, "on_each_pair's_order": {"agree": 3, "disagree": 0}, "mean_difference": 0.177, "mean_absolute_difference_as_percent_of_the_mean_size": 20.4, "mean_absolute_difference_in_changes_between_members_as_percent_of_their_mean_size": 7.1}}}]}